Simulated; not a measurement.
{"formula": "LiBa4Ta3O12", "space_group": "P6_3mc", "property": "the electronic and static permittivities, Born charges and optical vibrations at Γ", "method": {"name": "the dielectric response, starting from the crystal as relaxed in HSE06+D3", "program": "our DFT code", "run_in": "HSE06+D3", "by_quantity": ["birefringence: HSE06+D3, of the electrons alone, at long wavelengths; in size", "refractive index: HSE06+D3, of the electrons alone, at long wavelengths"], "in_general": "Perturbation theory gives the electronic permittivity and, except in most magnets, the Born charges. Where it can't take the ground state's functional, another stands in. Harmonic vibrations give the ions' part. Against measurements, r²SCAN's electronic permittivity was typically 5% off (HSE06's 2%), at worst 31% high or 66% low, and the top frequency 3%. Across 120 crystals, r²SCAN's static permittivity was typically 4% off below 20, and 21% above. Our DFT code gives the electrons' response and force constants. A repeat uses VASP. Our own scripts take slopes where runs give only forces or Berry phases, impose symmetry and sum rules, find the modes, and apply Gonze and Lee's formulas.", "caveats": ["Our DFT code calculated the response to a field and the vibrations at Γ by perturbation theory in HSE06+D3, for the relaxed crystal. The force constants come from a coarser k-mesh than usual, and are corrected by the change that r²SCAN shows between the two. The field's k-mesh was a little too coarse. So the response is corrected by two thirds of the change that r²SCAN shows from that mesh to a converged one, since HSE06's electronic permittivity changed by about that share in our tests.", "Those differ slightly, which adds to the error of any difference between the runs, and can by itself fail a check."]}, "structure": {"cell": {"a": 5.734, "c": 18.92}, "sites": [["Li", "2a", 0, 0, 0.0236], ["Ba", "2a", 0, 0, 0.1856], ["Ba", "2b", "1/3", "2/3", 0.0442], ["Ba", "2b", "1/3", "2/3", 0.4424], ["Ba", "2b", "1/3", "2/3", 0.8206], ["Ta", "2a", 0, 0, 0.38], ["Ta", "2b", "1/3", "2/3", 0.25], ["Ta", "2b", "1/3", "2/3", 0.6231], ["O", "6c", 0.1688, 0.8312, 0.3106], ["O", "6c", 0.1726, 0.8274, 0.5708], ["O", "6c", 0.1601, 0.8399, 0.9323], ["O", "6c", 0.4992, 0.5008, 0.1926]], "relaxed_in": "HSE06+D3", "starting_structure": "a measured one from the Crystallography Open Database"}, "values": {"electronic_permittivity": 4.16, "static_permittivity": 31.5, "refractive_index": 2.041, "birefringence": 0.055, "lowest_optical_vibration_at_Γ_in_cm⁻¹": 37, "highest_vibration_at_Γ_without_the_longitudinal_shift_in_cm⁻¹": 885, "highest_vibration_at_Γ_with_the_longitudinal_shift_in_cm⁻¹": 885}, "notes_on_the_results": {"notes": ["Our DFT code calculated the response to a field and the vibrations at Γ by perturbation theory in HSE06+D3, for the relaxed crystal. The force constants come from a coarser k-mesh than usual, and are corrected by the change that r²SCAN shows between the two. The field's k-mesh was a little too coarse. So the response is corrected by two thirds of the change that r²SCAN shows from that mesh to a converged one, since HSE06's electronic permittivity changed by about that share in our tests. Uncorrected, its mean is 4.15.", "Electronic permittivity ε∞, with the ions held: 4.24 in the plane of a and b and 4.02 along c, with a mean of 4.16. Well below the gap and above the vibrations, the mean gives a refractive index of 2.041, and the birefringence is 0.055, with the lower index for a field along c.", "Born charges in e, as means over directions, with their range over an element's sites: Li +1.26, Ba +2.71 to +3.04, Ta +6.17 to +7.13, O −2.87 to −2.44.", "Static permittivity, with the ions free and the cell held: 35.7 in the plane of a and b and 23.0 along c, with a mean of 31.5. Of the 27.3 that the ions add to the mean, 10.1 comes from the vibration at 198 cm⁻¹ (kinetic energy 76% O and 23% Ta), 4.37 from that at 137 cm⁻¹ (66% Ba, 18% Ta and 16% O) and 3.13 from that at 87 cm⁻¹ (80% Ba and 10% O). The polar vibrations' mean frequency, weighted by what each adds and taken over inverse squares, is 148 cm⁻¹.", "Optical vibrations at Γ, without the longitudinal shift, run from 37 to 885 cm⁻¹, and number 117. The lowest one's kinetic energy is 50% Ta, 35% Ba and 16% O, and the highest one's 99% O. With the field that a long polar wave brings, the polar vibrations reach 883 cm⁻¹ at most, so the highest frequency is still the 885 of one that isn't polar."]}, "run_times": {"this_calculation": ["Our DFT code, HSE06+D3 DFPT Γ-point phonons with their ground state (40 atoms, 9 k-points): 23 min on 32 vCPUs (AMD EPYC).", "Our DFT code, r²SCAN DFPT Γ-point phonons with their ground state, 2 runs (40 atoms): 66 s (9 k-points) and 4.2 min (32 k-points) on 16 vCPUs (AMD EPYC).", "Our DFT code, HSE06 single point (40 atoms, 9 k-points): 38 s on 16 vCPUs (Intel Xeon).", "Our DFT code, HSE06 DFPT permittivity and Born charges with their ground state (40 atoms, 9 k-points): 9.8 min on 32 vCPUs (Intel Xeon).", "Our DFT code, r²SCAN DFPT permittivity and Born charges with their ground state (40 atoms, 9 k-points): 77 s on 16 vCPUs (AMD EPYC).", "Our DFT code, r²SCAN DFPT permittivity and Born charges with their ground state (40 atoms, 32 k-points, 32-point k-mesh for the density and further k-points of its own for the field's response): 83 s on 16 vCPUs (AMD EPYC).", "Together these used 20 vCPU-hours."]}}